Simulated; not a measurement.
{"formula": "Bi3AlO6", "space_group": "Cmc2_1", "property": "quasiparticle band gap", "method": {"name": "G₀W₀ from r²SCAN, without phonons or spin–orbit coupling, but for the values that name the coupling", "program": "dft", "known_error": "In our tests on nine simple compounds of Tl, Pb or Bi, G₀W₀ from r²SCAN was 0.3 eV too wide on average with spin–orbit coupling."}, "notes": ["For the gap with spin–orbit coupling, each band edge is moved as the coupling moves it in r²SCAN.", "Excitons absorb light below this gap: by some tens of meV in a covalent semiconductor, by up to several tenths of an eV in an oxide, and by 1 to 4 eV where molecular ions or separate groups, such as NO₂⁻ or VO₄³⁻, hold them.", "The DFT code gives the quasiparticle levels, and our own scripts extrapolate them in plane waves and k-points and interpolate them onto a denser mesh of k-points.", "Coordinates of k are in the reciprocal axes of the conventional cell."], "values": {"band_gap_eV": 4.0, "gap_type": "indirect", "valence_top_at": "zone-boundary point k = (0, 1, 0.5)", "conduction_bottom_at": "near k = (0, 0.01, 0.38)", "least_direct_gap_eV": 4.32, "least_direct_gap_at": "near k = (0, 0.56, 0)", "numerical_error_eV": 0.1, "quasiparticle_weight_at_valence_top": 0.76, "quasiparticle_weight_at_conduction_bottom": 0.82, "gap_between_the_same_states_in_r²SCAN_eV": 3.05, "gap_between_the_same_states_with_bare_exchange_eV": 10.1, "band_gap_with_spin_orbit_eV": 3.48, "conduction_bottom_with_spin_orbit_at": "near k = (0.67, 0, 0.04)", "least_direct_gap_with_spin_orbit_eV": 3.59}, "structure": {"cell": {"a": 9.379, "b": 11.699, "c": 5.453}, "sites": [["Bi", "4a", 0, 0.1037, 0], ["Bi", "8b", 0.1919, 0.3851, -0.0128], ["Al", "4a", 0, 0.3031, 0.5456], ["O", "4a", 0, 0.2757, 0.2301], ["O", "4a", 0, 0.4387, 0.6906], ["O", "8b", 0.1574, 0.246, 0.6874], ["O", "8b", 0.1538, 0.028, 0.2507]], "relaxed_in": "r²SCAN", "starting_structure": "a calculated one from the Alexandria database"}, "ground_state": {"method": "r²SCAN", "program": "dft", "energy_above_hull_meV_per_atom": 85, "band_gap_eV": 3.05, "band_gap_with_spin_orbit_eV": 2.51, "magnetic_order": "none"}, "notes_on_the_results": {"notes": ["On 16 k-points, with the screening and the empty bands cut off at 100 eV, G₀W₀'s gap is an unconverged 3.52 eV. Extrapolating the mesh, from 8 and 16 points, changes that by 0.00 eV. Extrapolating the basis, by runs with harder PAW files and cutoffs of up to 260 eV on a coarser mesh, and by a remainder that is fitted to higher cutoffs in small cells, changes it by +0.49 eV. An edge lies between the mesh's points, where the correction is interpolated. The numerical error is about ±0.10 eV, mostly from the basis."]}, "run_times": {"this_property": ["G₀W₀@r²SCAN quasiparticle energies with their ground state, 4 runs (20 atoms): from 14 s (2 k-points, 763 bands, 100 eV screening cutoff) to 77 s (2 k-points, 1,556 bands, 165 eV screening cutoff) on 4 vCPUs (AMD EPYC), summing to 2.9 min.", "G₀W₀@r²SCAN quasiparticle energies with their ground state, 2 runs (20 atoms): 29 s (16 k-points, 763 bands, 100 eV screening cutoff) and 62 s (2 k-points, 2,964 bands, 260 eV screening cutoff) on 16 vCPUs (AMD EPYC).", "r²SCAN single point with band energies, 2 runs (20 atoms, 32 k-points): 12 s (bands at 2 k-points) and 16 s (bands at 3 k-points) on 4 vCPUs (AMD EPYC).", "r²SCAN+SOC single point with band energies (20 atoms, 32 k-points, with a search for the band edges over many further k-points): 30 s on 16 vCPUs (AMD EPYC).", "Together these used 46 vCPU-minutes."]}}